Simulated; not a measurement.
{"formula": "CaTe", "space_group": "Fm-3m", "property": "Seebeck coefficient against doping and temperature", "of": {"carriers": "electrons"}, "method": {"name": "Boltzmann equation at a constant relaxation time, on HSE06's bands with spin–orbit coupling, as our own script fitted them to its levels and r²SCAN's", "program": "The DFT code and BoltzTraP2 26.3.1"}, "notes": ["Each mass is that of one parabolic band with as many electrons and the same conductivity or Seebeck coefficient.", "While one sign of carrier conducts, the coefficient depends on how the relaxation time changes with energy, and not on its length. The second set of values has scattering in proportion to the density of states, which in doped crystals missed measurements by more, nearly always falling short, and sometimes had the wrong sign.", "The highest power factor is sought among the dopings of 10¹⁷ to 10²¹ per cm³ that give the coefficient the carriers' own sign, and leave the Fermi level within 0.5 eV of the gap.", "Doping only moves the Fermi level in the static crystal's bands, which is crude at 10²¹ per cm³. Phonon drag and polarons are left out, and whether the crystal can be so doped or so heated isn't calculated.", "The remaining notes are on the crystal's structure and ground state.", "The gap in r²SCAN+rVV10 is typically 20 to 30% too narrow, by our tests.", "With spin–orbit coupling a gap in r²SCAN+rVV10 is usually too narrow, so it needn't be nearer the real one than the gap without."], "caution": "Some of these results are doubtful; see the notes after them.", "structure": {"cell": {"a": 6.347}, "sites": [["Ca", "4a", 0, 0, 0], ["Te", "4b", 0.5, 0.5, 0.5]], "relaxed_in": "r²SCAN+rVV10", "starting_structure": "a measured one from the Crystallography Open Database"}, "values": {"net_doping_per_cm3": [1e+18, 1e+19, 1e+20, 1e+21], "seebeck_coefficient_microvolt_per_K": {"300 K": [-477, -282, -112, -28], "600 K": [-568, -371, -184, -55], "900 K": [-622, -424, -232, -81]}, "seebeck_coefficient_with_scattering_by_density_of_states_microvolt_per_K": {"300 K": [-432, -239, -80, -15], "600 K": [-520, -324, -142, -31], "900 K": [-572, -374, -185, -47]}, "conductivity_over_relaxation_time_1e18_per_ohm_m_s": {"300 K": [0.082, 0.82, 8.0, 69], "600 K": [0.079, 0.79, 7.8, 69], "900 K": [0.076, 0.76, 7.5, 68]}, "undoped_seebeck_coefficient_microvolt_per_K": {"900 K": -260}, "undoped_seebeck_coefficient_with_scattering_by_density_of_states_microvolt_per_K": {"900 K": -39}, "undoped_conductivity_over_relaxation_time_1e18_per_ohm_m_s": {"900 K": 3.6e-05}, "undoped_carriers_of_each_sign_per_cm3": {"900 K": 280000000000000.0}, "fermi_level_above_the_conduction_band_bottom_eV": {"300 K": [-0.08, -0.01, 0.08, 0.38], "600 K": [-0.21, -0.09, 0.05, 0.37], "900 K": [-0.37, -0.19, 0.01, 0.36]}, "conductivity_mass_in_electron_masses": {"300 K": [0.34, 0.35, 0.35, 0.41], "600 K": [0.36, 0.36, 0.36, 0.41], "900 K": [0.37, 0.37, 0.37, 0.41]}, "seebeck_mass_in_electron_masses": {"300 K": [0.88, 0.88, 0.89, 0.93], "600 K": [0.89, 0.89, 0.9, 0.94], "900 K": [0.9, 0.9, 0.9, 0.94]}, "highest_power_factor_over_relaxation_time_1e10_W_per_m_K2_s": {"300 K": 10, "600 K": 28, "900 K": 50}, "doping_at_that_power_factor_per_cm3": {"300 K": 7e+19, "600 K": 2e+20, "900 K": 4e+20}, "seebeck_coefficient_at_that_power_factor_microvolt_per_K": {"300 K": -134, "600 K": -135, "900 K": -136}, "gap_of_these_bands_eV": 1.98}, "ground_state": {"method": "r²SCAN+rVV10", "program": "dft", "energy_above_hull_meV_per_atom": 0, "magnetic_order": "none"}, "notes_on_the_results": {"notes": ["The bands are r²SCAN's, corrected by a fit to HSE06's own levels at 58 k-points. Near the edges the fit misses a point that is left out of it by about 1 meV, on average.", "The bands have a gap of 1.98 eV, against a gap of 1.64 eV in r²SCAN with spin–orbit coupling.", "Within 0.3 eV of their bottom, the conduction bands have minima at X (3 valleys). Valleys with a barrier of under 15 meV between them count as one. Where two bands cross, the interpolation can make the crossing look like a valley.", "The sums count the calculated bands' states within 1.2 eV of the band edges, with BoltzTraP2's limit on the Fermi function's argument (fd._FD_XMAX) set to 60. For the second set, our script finds the mean squared velocity at each energy in bins of 0.005 meV, on up to eight randomly shifted k-meshes.", "BoltzTraP2 interpolated the bands from 106 k-points that symmetry leaves distinct, and misses further points near the edges by about 1 meV. As a check, the sums were repeated with those further points in the interpolation, with other random shifts. That changes the given tables of Seebeck coefficients and conductivities by 2% or less, with a coefficient's size taken as at least 86 μV/K and at most 500.", "The undoped values hang on the gap, and the coefficient above all on the assumption that electrons and holes have the same relaxation time. At 900 K they hold only for a perfect crystal, since a real one's defects can outnumber so few carriers. At 300 and 600 K so few carriers cross the gap that they aren't given.", "The remaining notes are on the crystal's structure and ground state.", "Learned potentials relaxed some other structures of this formula and put them higher, and DFT didn't calculate them, so one may still be lower."], "on_the_method": {"known_error": "In our only tests with gaps over 1 eV in r²SCAN, on three oxides and TiCoSb, whose gaps reach 2.2 eV, it fell short of all 14 measured coefficients, typically by a third."}}, "run_times": {"this_property": ["r²SCAN single point, 2 runs (2 atoms): 4 s (5×5×5 k-mesh) and 4 s (9×9×9 k-mesh) on 4 vCPUs (AMD EPYC).", "r²SCAN single point with band energies, 4 runs (2 atoms, 5×5×5 k-mesh): from 3 s (bands at 13 k-points) to 6 s (bands at 48 k-points) on 4 vCPUs (AMD EPYC), summing to 15 s.", "r²SCAN+SOC single point with band energies, 4 runs (2 atoms, 5×5×5 k-mesh): from 4 s (bands at 10 k-points) to 11 s (bands at 71 k-points) on 4 vCPUs (AMD EPYC), summing to 27 s.", "Gaussian-process model of a hybrid's correction to the bands, 3 runs: 2 s each on 4 vCPUs (AMD EPYC), summing to 6 s.", "HSE06+SOC single point with band energies, 2 runs (2 atoms, 5×5×5 k-mesh, light settings): 22 s (bands at 20 k-points) and 28 s (bands at 28 k-points) on 16 vCPUs (AMD EPYC).", "BoltzTraP2, band interpolation and Boltzmann transport, 2 runs (2 atoms, 4 bands): 8 s (106 irreducible k-points) and 8 s (146 irreducible k-points) on 4 vCPUs (AMD EPYC).", "BoltzTraP2, band interpolation and search for valleys (2 atoms, 4 bands, 106 irreducible k-points): 4 s on 4 vCPUs (AMD EPYC).", "Together these used 18 vCPU-minutes."]}}